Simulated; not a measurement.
{"formula": "CoPd4Zn5", "space_group": "P4/mmm", "property": "relaxed structure and formation energy", "method": {"name": "r²SCAN", "program": "dft", "known_error": "On magnetic metals in our tests, it missed measured formation enthalpies by 0.08 eV per atom and volumes by 2% on average. Its competing phases and elements may have used any of our builds. Put on one zero, their energies agreed within 0.13 meV per atom in nine of ten, but about one magnetic run in fifty ended in another state."}, "notes": ["DFT took every step of the relaxation. No distortion of lower symmetry was looked for, except any that an order of spins or orbitals brings, so the crystal may be unstable against one.", "The hull is built from a list of measured and predicted phases of these elements, in the same method. Most of those were relaxed by a learned potential and then loosely by DFT, which in a few left the potential's cell as it was.", "In our tests the cohesive energies of 22 transition metals missed by 0.4 eV per atom on average, and a compound carries its elements' errors in proportion.", "The states at the Fermi level are averaged over about 0.1 eV.", "A label such as Pd1 counts that element's sites, in the structure's order.", "Our list of phases has no other structure of this formula, so none was compared.", "r²SCAN puts the magnetic metals Cr, Fe and Co too low in energy beside many of their compounds, so one that has been made can seem unstable, most of all where that element is among its competing phases. In our tests, the formation energies of CoSb, Co₂P, Zr₂Co, HfCo₂, FeGe, FeSi and Cr₃Si lay about 0.1 to 0.2 eV per atom above measured ones, but those of Pt's alloys with Cr or Fe (CrPt₃, FePt, FePt₃ and Fe₃Pt) lay about as far below.", "r²SCAN can give a metal moments that are too large, or that the real one lacks, and can choose the wrong order."], "structure": {"cell": {"a": 2.999, "c": 15.041}, "sites": [["Co", "1a", 0, 0, 0], ["Pd", "2g", 0, 0, 0.1942], ["Pd", "2g", 0, 0, 0.3982], ["Zn", "1d", 0.5, 0.5, 0.5], ["Zn", "2h", 0.5, 0.5, 0.0891], ["Zn", "2h", 0.5, 0.5, 0.2948]], "relaxed_in": "r²SCAN", "before_relaxation": {"source": "a calculated one from the Alexandria database", "space_group": "P4/mmm", "cell": {"a": 3.058, "c": 14.88}, "sites": [["Co", "1a", 0, 0, 0], ["Pd", "2g", 0, 0, 0.1933], ["Pd", "2g", 0, 0, 0.3978], ["Zn", "1d", 0.5, 0.5, 0.5], ["Zn", "2h", 0.5, 0.5, 0.0885], ["Zn", "2h", 0.5, 0.5, 0.2948]]}}, "values": {"formation_energy_eV_per_atom": -0.459, "energy_above_hull_meV_per_atom": 34, "cohesive_energy_eV_per_atom": 3.31, "band_gap_eV": 0.0, "states_at_fermi_level_per_eV_per_atom": 0.33, "unenhanced_sommerfeld_coefficient_mJ_per_K2_per_mol_of_atoms": 0.77, "density_g_per_cm3": 9.96, "volume_Å3_per_atom": 13.52, "magnetic_order": "antiferromagnetic", "kind_of_order_is_decided_in_this_method": true, "net_moment_μB_per_formula_unit": 0.0, "dimensions_of_bonding": 3, "is_polar": false, "nearest_neighbours_Å": {"Co–Zn": 2.51, "Pd–Zn": 2.6}, "neighbours": {"Co": "8 Zn at 2.51 Å and 2 Pd at 2.92 Å", "Pd1": "8 Zn (4 at 2.60 and 4 at 2.64 Å), 1 Co at 2.92 Å and 5 Pd (4 at 3.00 and 1 at 3.07 Å)", "Pd2": "8 Zn (4 at 2.62 and 4 at 2.63 Å) and 6 Pd (4 at 3.00, 1 at 3.06 and 1 at 3.07 Å)", "Zn1": "8 Pd at 2.62 Å and 6 Zn (4 at 3.00 and 2 at 3.09 Å)", "Zn2": "4 Co at 2.51 Å, 4 Pd at 2.64 Å and 5 Zn (1 at 2.68 and 4 at 3.00 Å)", "Zn3": "8 Pd (4 at 2.60 and 4 at 2.63 Å) and 6 Zn (4 at 3.00 and 2 at 3.09 Å)"}, "shortest_distances_of_other_pairs_Å": {"Co–Co": 3.0}, "lowest_mixture_of_other_formulas": [{"formula": "PdZn", "space_group": "P4/mmm", "share_of_atoms": 0.7, "formation_energy_eV_per_atom": -0.596, "structure_is_from": "the Materials Project"}, {"formula": "PdZn3", "space_group": "I4/mmm", "share_of_atoms": 0.2, "formation_energy_eV_per_atom": -0.376, "structure_is_from": "the Materials Project"}, {"formula": "Co", "share_of_atoms": 0.1}], "energy_above_that_mixture_meV_per_atom": 34}, "notes_on_the_results": {"notes": ["The formation energy is relative to ferromagnetic fcc Co (lower in r²SCAN than its usual form), fcc Pd (ferromagnetic in r²SCAN, unlike the real metal; the moments lower that metal by about 10 meV per Pd atom) and hcp Zn."]}, "run_times": {"relaxation_and_ground_state": ["The learned potential PET-OMat, first guess at the structure, which DFT may not use (10 atoms): 10 s on 4 vCPUs (AMD EPYC).", "r²SCAN single point, 8 runs (10 atoms): from 11 s (288 k-points, light settings) to 25 s (432 k-points, spin-polarised, light settings) on 4 vCPUs (AMD EPYC), summing to 2.3 min.", "r²SCAN single point, 20 runs (spin-polarised): from 11 s (20 atoms, 144 k-points, light settings) to 94 s (40 atoms, 288 k-points) on 16 vCPUs, summing to 9.6 min.", "r²SCAN relaxation, 8 runs (spin-polarised): from 13 s (10 atoms, 288 k-points, 5 steps) to 2.5 min (40 atoms, 288 k-points, 5 steps) on 16 vCPUs, summing to 6.3 min.", "r²SCAN relaxation (10 atoms, 98 k-points, spin-polarised, 5 steps): 25 s on 4 vCPUs (AMD EPYC).", "r²SCAN single point with band energies (20 atoms, 324 k-points, bands at 106 k-points, spin-polarised): 39 s on 16 vCPUs (AMD EPYC).", "Together these used 4.6 vCPU-hours."]}}